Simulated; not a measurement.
{"formula": "MgZn3Al", "space_group": "P2_1/m", "property": "Bader charges", "method": {"name": "r²SCAN, with Bader's analysis of the density", "program": "our DFT code", "known_error": "In our tests on over 100 crystals, our DFT code's and VASP's mean charges of an element differed by 0.01 e in the median, and by about 0.3 e at most, in perchlorates, where our DFT code's match a calculation with all the electrons."}, "notes": ["Sites are numbered by element in the order of the structure's list, and are given only where an element's atoms differ by 0.05 e or more.", "A Bader charge is not an oxidation state: in a salt it's usually smaller, and in an alloy it also counts how the atoms share the space.", "Our own script averages the atoms' charges, and gives any maximum of the density on a bond between two like atoms of a non-metal or metalloid to those atoms.", "Electrons between the atoms, as in an electride, count as an atom's unless the density has a maximum there."], "values": {"mean_charges_e": {"Mg": 1.55, "Zn": -0.71, "Al": 0.58}, "charges_of_unlike_sites_e": {"Zn1": -1.13, "Zn2": -0.5}, "mean_basin_volumes_Å3": {"Mg": 6.7, "Zn": 19.6, "Al": 15.8}}, "structure": {"cell": {"a": 5.035, "b": 5.056, "c": 6.402, "beta": 91.84}, "sites": [["Mg", "2e", 0.1266, 0.25, 0.3733], ["Zn", "2e", 0.6341, 0.25, 0.5444], ["Zn", "4f", 0.3597, 0.0014, 0.813], ["Al", "2e", 0.9031, 0.25, 0.8991]], "relaxed_in": "r²SCAN", "starting_structure": "a calculated one from the Alexandria database"}, "ground_state": {"method": "r²SCAN", "program": "our DFT code", "energy_above_hull_meV_per_atom": 68, "magnetic_order": "none"}, "run_times": {"this_property": ["Our DFT code, r²SCAN single point with Bader charges (10 atoms, 560 k-points): 14 s on 16 vCPUs (AMD EPYC)."]}}